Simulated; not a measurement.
{"formula": "Sr2FeWO6", "space_group": "P-1", "property": "effective masses", "method": {"name": "r²SCAN+U without spin–orbit coupling or phonons, as the bare bands' conductivity masses, averaged over each edge's carriers at 300 K", "program": "The DFT code and BoltzTraP2 26.3.1"}, "notes": ["A carrier's mass is the harmonic mean over directions.", "The distance to the next band is the least at one k-point, among the states within 0.1 eV of the edge.", "Spin–orbit coupling on its heavy atoms can change the masses markedly.", "The moments are held in their order, which a real crystal may have lost at 300 K. Another order, even of nearly the same energy, can halve or double a heavy mass.", "Values are capped at 50 mₑ. A heavier mass is only rough, and the interpolation's noise can make it far too light.", "The calculated cell is nearly 2 copies of a smaller one. That folds the bands, so the next band can be the same one, brought from another wavevector.", "These masses can depend strongly on the U, and with the same U two codes differed by a quarter in one of our tests. Real carriers in such a crystal may hop as small polarons, which are left out.", "The remaining notes are on the crystal's structure and ground state.", "In our tests on oxides, the gap in r²SCAN with a U missed measured ones by 0.5 eV on average, and was about as often too wide as too narrow.", "r²SCAN+U can choose the wrong magnetic order, or give one to a crystal that really has none.", "With a U, an order of the d orbitals can distort a crystal far more than it really does."], "caution": "Some of these results are doubtful; see the notes after them.", "structure": {"cell": {"a": 5.563, "b": 5.621, "c": 8.093, "alpha": 90.31, "beta": 90.75, "gamma": 90.05}, "sites": [["Sr", "2i", 0.0021, 0.5013, 0.2501], ["Sr", "2i", 0.4978, 0.9963, 0.2497], ["Fe", "1a", 0, 0, 0], ["Fe", "1h", 0.5, 0.5, 0.5], ["W", "1b", 0, 0, 0.5], ["W", "1e", 0.5, 0.5, 0], ["O", "2i", 0.0045, 0.9685, 0.2635], ["O", "2i", 0.2014, 0.7209, 0.5184], ["O", "2i", 0.217, 0.3002, 0.0078], ["O", "2i", 0.2798, 0.1956, 0.491], ["O", "2i", 0.3029, 0.7759, 0.9806], ["O", "2i", 0.493, 0.5313, 0.2364]], "relaxed_in": "r²SCAN+U (U = 2.5 eV on Fe and 3 eV on W)", "starting_structure": "a calculated one from the Materials Project"}, "values": {"electron_mass_mₑ": 2.2, "electron_masses_by_direction_mₑ": {"along a": 1.0, "at 7° from b": 3.4, "at 7° from the normal to the ab plane": 16}, "electron_density_of_states_mass_mₑ": 3.0, "effective_density_of_conduction_states_at_300_K_per_cm3": 1.3e+20, "distance_to_the_next_conduction_band_of_its_spin_eV": 0.0, "hole_mass_mₑ": 18, "hole_masses_by_direction_mₑ": {"at 10° from [011]": 8.3, "at 9° from a": 23, "at 21° from [01−1]": "over 50"}, "hole_density_of_states_mass_mₑ": 17, "effective_density_of_valence_states_at_300_K_per_cm3": 1.8e+21, "distance_to_the_next_valence_band_of_its_spin_eV": 0.0}, "ground_state": {"method": "r²SCAN+U", "program": "dft", "energy_above_hull_meV_per_atom": 0, "magnetic_order": "antiferromagnetic"}, "notes_on_the_results": {"notes": ["Holes: 8.34 mₑ at 10° from [011], 23.4 at 9° from a and 170 at 21° from [01−1], with a harmonic mean of 17.8. Their density-of-states mass, with all bands and valleys, is 17.2 mₑ. At the edge's own wavevector, the next band of its spin lies 0.12 eV lower. Among the states within 0.1 eV of the edge, that vertical distance falls to zero.", "The remaining notes are on the crystal's structure and ground state.", "The crystal's relaxation began in space group C2/m with 20 atoms in the primitive cell, and didn't keep that symmetry.", "The lowest calculated mixture of competing phases rests on the fitted energy of Fe, with which that metal's compounds are usually off by 0.1 eV for each of its atoms, and seldom by over 0.3. Alloys and other metal-rich compounds of Fe are left out in r²SCAN+U, and one of them might lower the mixture."], "on_the_method": {"known_error": "We have no test on magnets or on bands as narrow as its holes', whose masses depend strongly on the functional and the U, and whose real carriers often hop as small polarons."}}, "run_times": {"this_property": ["r²SCAN+U single point with band energies, 6 runs (40 atoms, 96 k-points, spin-polarised): from 1.9 min (bands at 1 k-point) to 11 min (bands at 320 k-points) on 16 vCPUs, summing to 32 min.", "BoltzTraP2, band interpolation and Boltzmann transport (40 atoms, 20 bands, 597 irreducible k-points): 11 s on 4 vCPUs (AMD EPYC).", "Together these used 8.5 vCPU-hours."]}}